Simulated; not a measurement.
{"formula": "Zr3NiPtAuZn3", "space_group": "P-6", "property": "Mössbauer parameters", "of": {"nucleus": "197Au"}, "method": {"name": "r²SCAN", "program": "dft", "known_error": "Those of linear gold(I) were 11 to 38% too small, and those of square-planar gold(III) up to 1.9 mm/s off, most of all where the measured one is near zero."}, "notes": ["Spin–orbit coupling is left out, which can move the gradients at and beside Pt and Au. In our tests it moved some heavy elements' by next to nothing, and Bi's in Bi₂Se₃ by over half.", "The line was fitted to shifts from −1.47 to +2.45 mm/s, so one outside that range may be further off."], "values": {"sites": {"Au": {"isomer_shift_mm_per_s": null, "quadrupole_splitting_mm_per_s": 1.86, "Vzz_1e21_V_per_m2": 17.6, "asymmetry": 0, "Vzz_axis": "along c"}}}, "structure": {"cell": {"a": 7.137, "c": 3.463}, "sites": [["Zr", "3j", 0.0688, 0.3233, 0], ["Ni", "1b", 0, 0, 0.5], ["Pt", "1d", "1/3", "2/3", 0.5], ["Au", "1e", "2/3", "1/3", 0], ["Zn", "3k", 0.3877, 0.3244, 0.5]], "relaxed_in": "r²SCAN", "starting_structure": "a calculated one from the Open Quantum Materials Database"}, "ground_state": {"method": "r²SCAN", "program": "dft", "energy_above_hull_meV_per_atom": 0, "magnetic_order": "none"}, "notes_on_the_results": {"notes": ["The parameters are for atoms at rest. Velocities are for the γ ray of 77.3 keV. The splitting has the sign of eQVzz, for the ground level's tabulated quadrupole moment Q of +547 mb (Stone, IAEA, INDC(NDS)-0833, 2021).", "At Au the isomer shift comes out as +5.13 mm/s.", "By Löwdin's projections in the DFT code, Au's d orbitals hold 9.65 electrons, and dxy + dx²−y² − (dxz + dyz)/2 − dz² is −0.06, with z along the axis of Vzz. These counts move charge from anions to cations, so they compare only between sites with like neighbours, and to about 0.03 electron. A positive imbalance makes Vzz more positive, but uneven p orbitals, which aren't counted, often outweigh it.", "The isomer shift is against a source in Pt, from the density at the nucleus by a straight line that is fitted to the measured shifts of 12 sites. It misses those by nearly a fifth of their range, so the shift isn't given as a value."]}, "run_times": {"this_property": ["r²SCAN single point with electric field gradients (9 atoms, 3,456 k-points): 4.0 min on 4 vCPUs (Intel Xeon).", "r²SCAN single point with electric field gradients on a coarser k-mesh as a check (9 atoms, 1,458 k-points): 1.8 min on 4 vCPUs (Intel Xeon).", "r²SCAN single point (9 atoms, 686 k-points): 45 s on 4 vCPUs (AMD EPYC).", "Together these used 26 vCPU-minutes."]}}